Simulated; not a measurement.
{"formula": "InAl3P4", "space_group": "P-43m", "property": "band gap under pressure", "method": {"name": "r²SCAN, from cells of slightly less and more volume with the shape and atoms relaxed, at 0 K", "program": "dft", "known_error": "In our tests of r²SCAN on nine mostly stiff crystals without moments, the gap's dE/d ln V was on average 1.0 eV from the measured one and its dE/dP 7 meV per GPa, though a soft crystal's error per GPa can be many times that."}, "notes": ["The remaining notes are on the crystal's structure and ground state.", "The gap in r²SCAN is typically 20 to 30% too narrow, by our tests."], "structure": {"cell": {"a": 5.58}, "sites": [["In", "1a", 0, 0, 0], ["Al", "3c", 0, 0.5, 0.5], ["P", "4e", 0.261, 0.261, 0.261]], "relaxed_in": "r²SCAN", "starting_structure": "an ordered model of a disordered alloy, made by putting other elements into a structure from the Materials Project or the Crystallography Open Database and relaxing it with the learned potential PET-OMat"}, "values": {"gap_slope_with_pressure_meV_per_GPa": -13.9, "gap_slope_with_log_volume_eV": 1.18, "least_direct_gap_slope_with_log_volume_eV": 1.18, "hydrostatic_bulk_modulus_GPa": 84.6}, "ground_state": {"method": "r²SCAN", "program": "dft", "energy_above_hull_meV_per_atom": 12, "band_gap_eV": 2.05, "magnetic_order": "none"}, "notes_on_the_results": {"notes": ["With 2% less and more volume (steps of 0.02 in ln V), and the shape and atoms relaxed, the pressure changes by +1.76 and −1.62 GPa, which is a bulk modulus of 84.6 GPa.", "The r²SCAN gap changes by −24 meV when squeezed and by +23 meV when stretched, so dE/d ln V is 1.18 eV and dE/dP is −13.9 meV per GPa.", "The gap stays direct, so the least direct gap has nearly the same slope."]}, "run_times": {"this_property": ["r²SCAN relaxation in a fixed cell, 3 runs (8 atoms, 256 k-points): from 5 s (1 step) to 9 s (3 steps) on 4 vCPUs (AMD EPYC), summing to 21 s.", "r²SCAN single point with band energies, 3 runs (8 atoms, 54 k-points): from 5 s (bands at 18 k-points) to 7 s (bands at 26 k-points) on 4 vCPUs (AMD EPYC), summing to 18 s.", "Together these used 2.6 vCPU-minutes."]}}